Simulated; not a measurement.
{"formula": "Ce2Np2S7", "space_group": "Imm2", "property": "orbital make-up of the electronic states", "method": {"name": "r²SCAN, with Löwdin's projections of the states", "program": "our DFT code", "known_error": "In our tests on 61 crystals, our DFT code and VASP agreed within 0.05 eV on a centre and 1 point on a share nine times in ten, but another choice of orbitals often changes a share by 10 to 60% of itself, and typically moves a centre by 0.1 eV, or by 0.3 for an early metal's d and 0.7 for a metal's p."}, "notes": ["Our DFT code projects the states on free atoms' orbitals, made orthogonal by Löwdin's method, and our own script averages over energy, so counts and shares are approximate.", "A shell's centre is the mean energy of the middle 80% of its filled states, over all its element's atoms, and its marks are the means around their 10% and 90% points. Its count includes its share of the bonds, so a formally empty shell has one too.", "Energies are from the Fermi level, and states are counted down to −12 eV, or −17 for Ce 5d, Np 6d and S 3p. A shell may have gaps between its marks, so its centre is a mean and needn't be a level. Weight in a distant band can pull a mark far out, and the centre too.", "In reality the 5f states of Np are much changed by spin–orbit coupling and by correlation, which are left out, so their figures are only a rough guide.", "Densities of states are of both spins, and are converged to about 5%, except beside narrow peaks and in dips. Those at the Fermi level are averaged over about 0.1 eV, so beside a steep edge they take in its tail.", "The rest of the states lies in shells that aren't named, such as most elements' outer s, or in no orbital, as between the atoms. Most metals' empty p shells aren't projected on, so their neighbours' counts and shares take in part of that weight.", "The d shells of Ce and Np are wide enough to take in part of the neighbours' states, so their weight in the filled states and at the Fermi level can be too high.", "These states are calculated without spin–orbit coupling, which would split Ce 4f.", "The remaining notes are on the crystal's structure and ground state.", "r²SCAN leaves the 4f electron of trivalent Ce at the Fermi level, which can make an insulator a metal. A partly filled 4f shell has several states in r²SCAN, and a calculation can end in one that is up to 0.1 eV per atom above the lowest.", "A partly filled 5f shell has several states in r²SCAN, and a calculation can end in one that is up to 0.1 eV per atom above the lowest, with another gap and another ranking of the magnetic orders.", "The ground state's moments on neptunium are the spins alone, without the orbital moments that spin–orbit coupling brings. The real moments on neptunium, and their order, may be quite different, or they may vanish.", "r²SCAN puts the filled 5f levels of neptunium too high and the empty ones too low, which can close a gap, and then makes its magnetic order unreliable.", "r²SCAN can give a metal moments that are too large, or that the real one lacks, and can choose the wrong order."], "caution": "The crystal's structure or ground state is in some doubt; see the notes after the results.", "values": {"filled_shells": {"Ce 5d": {"electrons_per_atom": 1.9, "centre_eV": null, "lower_mark_eV": null, "upper_mark_eV": -1.7}, "Ce 4f": {"electrons_per_atom": 1.1, "centre_eV": -0.68, "lower_mark_eV": -2.6, "upper_mark_eV": 0.0}, "Np 6d": {"electrons_per_atom": 2.2, "centre_eV": null, "lower_mark_eV": null, "upper_mark_eV": -1.8}, "Np 5f": {"electrons_per_atom": 4.0, "centre_eV": -1.13, "lower_mark_eV": -2.6, "upper_mark_eV": -0.4}, "S 3p": {"electrons_per_atom": 4.5, "centre_eV": -2.82, "lower_mark_eV": -4.4, "upper_mark_eV": -1.3}}, "states_at_the_fermi_level_per_eV_per_atom": 0.77, "mean_states_per_eV_per_atom_in_ranges_from_the_fermi_level": {"−1.5 to 0 eV": 0.74, "−0.3 to 0 eV": 0.64, "0 to 0.3 eV": 0.34, "0 to 1.5 eV": 1.74}, "shares_at_the_fermi_level_percent": {"Ce 4f": 59, "Np 5f": 29, "S 3p": 8, "Np 6d": 2, "Ce 5d": 1, "the rest": 1}, "states_at_the_fermi_level_per_eV_per_atom_of_its_element": {"Ce 5d": 0.062, "Ce 4f": 2.47, "Np 6d": 0.093, "Np 5f": 1.22, "S 3p": 0.095}}, "structure": {"cell": {"a": 4.063, "b": 14.102, "c": 8.636}, "sites": [["Ce", "4d", 0, 0.2428, 0], ["Np", "2a", 0, 0, 0.2518], ["Np", "2b", 0, 0.5, 0.2114], ["S", "2a", 0, 0, 0.9339], ["S", "4d", 0, 0.1075, 0.5302], ["S", "4d", 0, 0.316, 0.3068], ["S", "4d", 0, 0.369, 0.7047]], "relaxed_in": "r²SCAN", "starting_structure": "a calculated one from the Alexandria database"}, "ground_state": {"method": "r²SCAN", "program": "our DFT code", "energy_above_hull_meV_per_atom": 42, "magnetic_order": "ferromagnetic", "kind_of_order_is_decided_in_this_method": false}, "notes_on_the_results": {"notes": ["Part of Ce 5d lies far down, among the s bands, which pull its lower mark down to −12.2 eV, and can pull its centre too, which comes out at −4.13 eV, so neither is given as a value.", "Part of Np 6d lies far down, among the s bands, which pull its lower mark down to −12.4 eV, and can pull its centre too, which comes out at −4.77 eV, so neither is given as a value.", "Within 1.5 eV of the Fermi level the density of states, per eV and atom and averaged over about 0.1 eV, is highest (5.08) at +1.40 eV. Within 1.5 eV of the Fermi level it is lowest (0.13) at −0.35 eV.", "The remaining notes are on the crystal's structure and ground state.", "The magnetic order is undecided, since the lowest states are too close to rank with confidence.", "Relaxing the crystal in its magnetic order failed or led to another order, so its structure is not its own minimum.", "A distortion to a lower symmetry strains the crystal by up to 0.3% and shifts atoms by up to 0.03 Å, which is averaged out in the structure that is given."]}, "run_times": {"this_property": ["Our DFT code, r²SCAN single point with density of states (22 atoms, 9×9×9 k-mesh, 17×17×17 k-mesh for the density of states, spin-polarised): 2.6 h on 16 vCPUs (AMD EPYC)."]}}